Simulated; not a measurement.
{"formula": "GaGeSe", "space_group": "R-3m", "property": "spin–orbit splittings at the band edges", "method": {"name": "r²SCAN with spin–orbit coupling", "program": "dft", "known_error": "In our tests on 11 semiconductors with no atom heavier than tellurium, r²SCAN's split-off energies were typically 5% under the measured ones (in Carrier and Wei, arXiv:cond-mat/0403409), while its gaps are usually too narrow, and its spin splittings have had only one test against measurement (Sakano et al., arXiv:1205.3005)."}, "notes": ["The bands, and so the gap, were made self-consistent with spin–orbit coupling, with no atom moved.", "The crystal has an inversion, which with time reversal keeps every level twofold, so no band's spins are split.", "Coordinates of k are in the reciprocal axes of the conventional cell."], "caution": "The crystal's structure or ground state is in some doubt; see the notes after the results.", "structure": {"cell": {"a": 3.865, "c": 33.489}, "sites": [["Ga", "6c", 0, 0, 0.2519], ["Ge", "6c", 0, 0, 0.1796], ["Se", "6c", 0, 0, 0.382]], "relaxed_in": "r²SCAN+rVV10", "starting_structure": "a calculated one, made by putting other elements into a structure from the Materials Project or the Crystallography Open Database and relaxing it with the learned potential PET-OMat"}, "values": {"r²SCAN_gap_without_the_coupling_eV": 0.67, "r²SCAN_gap_with_the_coupling_eV": 0.63, "valence_top_at": "zone-boundary point k = (0, 0, 1.5)", "conduction_bottom_at": "zone-boundary point k = (0, 0, 1.5)", "valence_split_off_energy_eV": 0.24, "valence_spin_splitting_meV": 0, "valence_spin_splitting_coefficient_α_eV_Å": 0, "conduction_spin_splitting_meV": 0, "conduction_spin_splitting_coefficient_α_eV_Å": 0}, "ground_state": {"method": "r²SCAN+rVV10", "program": "dft", "energy_above_hull_meV_per_atom": 8, "magnetic_order": "none"}, "notes_on_the_results": {"notes": ["Without the coupling, the valence edge at the zone-boundary point k = (0, 0, 1.5) has three levels within 126 meV. With it, the second pair of levels there lies 66 meV lower than the first, and the third 290 meV lower. That fits one threefold level which the crystal field has split, with a split-off energy of 240 meV, though the levels' orbitals weren't examined.", "Without the coupling, the conduction edge isn't a threefold level that lies clear of the other bands, so it gets no split-off energy.", "The remaining notes are on the crystal's structure and ground state.", "At its size, the gap in r²SCAN+rVV10 is typically 20 to 40% too narrow, by our tests, and can be under half the real one."]}, "run_times": {"this_property": ["r²SCAN single point, 2 runs (6 atoms): 5 s (100 k-points) and 10 s (338 k-points) on 4 vCPUs (AMD EPYC).", "r²SCAN single point with band energies, 2 runs (6 atoms, 169 k-points): 7 s (bands at 3 k-points) and 10 s (bands at 88 k-points) on 4 vCPUs (AMD EPYC).", "r²SCAN+SOC single point with band energies (6 atoms, 98 k-points, with a search for the band edges over many further k-points): 7 s on 16 vCPUs (AMD EPYC).", "Together these used 4.0 vCPU-minutes."]}}